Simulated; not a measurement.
{"formula": "NiAsSe", "space_group": "P2_1/c", "property": "magnetic ground state among collinear orders", "method": {"name": "r²SCAN", "program": "dft", "known_error": "On metals of V to Ni other than oxides and halides in our tests, it told rightly whether a magnet has a net moment or is an antiferromagnet in 82 of 96, made strong magnets' net moments 14% too large on average, and gave moments to 13 of 22 that have no magnetic order. Its competing phases and elements may have used any of our builds. Put on one zero, their energies agreed within 0.13 meV per atom in nine of ten, but about one magnetic run in fifty ended in another state."}, "notes": ["The moments are spins alone, and a site's is that within a sphere whose radius is about 0.4 of its atom's shortest bond.", "Moments that are too large can reverse the polarisation's sign, as they do in iron.", "In our tests r²SCAN made most magnetic metals' net moments too large, a few by over half. A weak moment can be several times too large, and even a large one may not be real."], "caution": "Some of these results are doubtful; see the notes after them.", "values": {"magnetic_order": "ferromagnetic", "kind_of_order_is_decided_in_this_method": false, "net_moment_μB_per_formula_unit": 0.17, "magnetisation_T": 0.038, "site_moments_μB": {"Ni": 0.14}, "spin_polarisation_at_fermi_level_percent": -8}, "structure": {"cell": {"a": 6.059, "b": 5.827, "c": 6.032, "beta": 105.04}, "sites": [["Ni", "4e", 0.2475, 0.0042, 0.2526], ["As", "4e", 0.1393, 0.1278, 0.8603], ["Se", "4e", 0.3501, 0.625, 0.1536]], "relaxed_in": "r²SCAN", "starting_structure": "a calculated one from the Alexandria database"}, "ground_state": {"method": "r²SCAN", "program": "dft", "energy_above_hull_meV_per_atom": 0}, "notes_on_the_results": {"notes": ["The polarisation is averaged over about 0.1 eV, and is negative since it favours the minority spin.", "The magnetic order is undecided, since the lowest states are too close to rank with confidence. The values are for one of them. DFT often gives a metal weak moments that the real one lacks, so this one's may not be real.", "This is the lowest state found from eight collinear starts. With the full k-points, and relaxed only where that promised a gain, the best other state, which has no moments, lies 0.6 meV per Ni higher."]}}